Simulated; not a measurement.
{"formula": "Ba2Sn3O8", "space_group": "C2/m", "property": "point defect", "of": {"defect": "Cl on O's site", "site": ["O", "4i", 0.3966, 0, 0.5215]}, "method": {"name": "r²SCAN supercell at one k-point, searched from several starting structures in PBEsol, relaxed in VASP, given its energies by single points in our DFT code, corrected for its size, and set against HSE06's band edges", "program": "VASP 6.6.1 for the supercells' structures, with our DFT code for their energies, our DFT code for the band edges and the permittivity, and pydefect 0.10.1 for the correction", "known_error": "Twenty donors' levels were 0.15 eV from measured ones on average, but the seven deeper than 0.1 eV were 0.4 off and the worst 1.4; formation energies were 0.5 eV off for Schottky and Frenkel pairs, nearly all in halides, and a like calculation of neutral oxygen vacancies was 0.8 eV off. All those tests but the oxygen vacancies' had VASP's energies for the supercells, and not our DFT code's. The cells weren't relaxed again in our DFT code, which would usually change the energies only slightly."}, "notes": ["Charges from +1 to −1 were calculated, in a supercell of 65 atoms whose images lie 10.2 Å apart. There, at one mean-value k-point, away from Γ, VASP relaxed twelve defect structures with PBEsol, and then, with r²SCAN, the best at each charge that the defect held. A relaxation stops, often at its first step in the second functional, once it is predicted to gain under 4 meV more in the first or 8 meV in the second, and that gain is counted. One that runs out of steps may have up to 50 meV left. The size correction (after Kumagai and Oba) uses a static permittivity of 9.3 to 10.4 by axis. Of three sites it is on the one that is lowest at a charge of +1, by 0.66 and 0.71 eV in PBEsol. Its other charges were started only there, and on another site its levels may differ.", "The remaining notes are on the crystal's structure and ground state.", "The gap in r²SCAN is typically 20 to 30% too narrow, by our tests."], "caution": "Some of these results are doubtful; see the notes after them.", "values": {"host_band_gap_eV": 3.87, "stable_charges": [1, 0], "further_charges_may_be_stable": true, "transition_levels": [{"charges": "+1/0", "above_valence_band_eV": null, "below_conduction_band_eV": null}], "formation_energy_with_fermi_level_at_valence_band_top_eV": {"+1": -1.65, "0": null, "-1": 5.87}, "formation_energy_with_fermi_level_in_mid_gap_eV": 0.28, "growth_for_these_energies": {"favours_the_defect": "most", "chemical_potentials_from_elements_at_0_K_eV": {"Cl": -2.48, "O": -2.8}, "in_equilibrium_with": ["the phases into which the crystal would decompose, in its place", "elemental Sn", "solid SnO₂ from the Materials Project", "solid BaSnO₃ from the Materials Project", "solid BaCl₂ from the Materials Project"]}, "unpaired_electrons": {"+1": 0, "0": 1}}, "structure": {"cell": {"a": 12.628, "b": 6.49, "c": 5.475, "beta": 110.01}, "sites": [["Ba", "4i", 0.2822, 0, 0.832], ["Sn", "2a", 0, 0, 0], ["Sn", "4h", 0, 0.2594, 0.5], ["O", "4i", 0.0914, 0, 0.4031], ["O", "4i", 0.3966, 0, 0.5215], ["O", "8j", 0.0929, 0.2169, 0.8853]], "relaxed_in": "r²SCAN", "starting_structure": "a calculated one, made by putting other elements into a structure from the Materials Project or the Crystallography Open Database and relaxing it with the learned potential PET-OMat"}, "ground_state": {"method": "r²SCAN", "program": "our DFT code", "energy_above_hull_meV_per_atom": 46, "magnetic_order": "none"}, "notes_on_the_results": {"notes": ["Aligned by the mean electrostatic potential, HSE06's valence-band top lies 0.79 eV below r²SCAN's, and its conduction-band bottom 0.24 eV above r²SCAN's, whose gap is 2.83 eV with the supercell's settings. These values leave out spin–orbit coupling, which hardly changes the ground state's gap. Unless it is said below, a deep level stays put while those edges move, so its depth changes by that edge's shift.", "The formation energies and levels are from single points in our DFT code with r²SCAN, at the same k-point, on the structures that VASP relaxed: the perfect cell's and the defect's at charges of +1 and −1, and also as the trapped electron distorts it. The elements' energies are our DFT code's too, as the chemical potentials are. The structures, the spins, the orbitals that decide which states count and the relaxation that follows a capture are VASP's. So are r²SCAN's own gap and band edges above.", "It isn't known whether the defect can turn negative.", "At a charge of +1, it has 2 Sn at 2.65 to 2.68 Å, 4 Ba at 2.91 to 3.72 Å and 4 O at 2.96 to 3.13 Å, where O had 2 Sn at 2.06 Å, 1 Ba at 2.58 Å and 3 O at 2.70 to 2.93 Å, and lies 0.7 Å off the site. At a charge of 0 the defect has the localised electron. 40% of its orbital is on one Sn, with 40% in all on four O and 7% on one Cl nearby. The Sn's 5 bonds to O, of 2.01 to 2.16 Å, lengthen by between 0.06 and 0.19 Å, and its bond to Cl, of 2.65 Å, lengthens by 0.35 Å.", "At a charge of −1 it or the atoms near it can rearrange, but the best such structure that was found misses being stable by 0.23 eV where it comes nearest: it has 2 Sn at 2.64 to 3.13 Å, 3 O at 2.77 to 3.08 Å and 3 Ba at 2.88 to 3.17 Å, where O had 2 Sn at 2.06 Å, 1 Ba at 2.58 Å and 2 O at 2.93 to 3.27 Å, and lies 1.2 Å off the site.", "These energies put the crystal 46 meV per atom above its competing phases of other formulas, so it is taken as level with them, which narrows the chemical potentials' range or fixes them.", "The following capture's numbers are only for information, and aren't settled, since the energy of one of its two charges isn't. At a charge of 0 the defect can capture a hole from the valence-band top, which frees 3.43 eV. The atoms then move, by 4.2 amu^½ Å in mass-weighted distance, and give 1.47 eV to phonons, so the emission peaks at 1.96 eV. Of that relaxation, 0.36 eV is the correction for the cell's size, mostly for the ions' polarisation beyond it. The motion and its forces are only those within the cell. By the forces that set off that motion, the phonons' mean energy is 49 meV, and so the Huang–Rhys factor is 30. That makes the band 0.63 eV wide at half its height in the cold, and 0.73 eV at 300 K. The two states' parabolas cross 0.65 eV up, which is the classical barrier to capture without light. Any error in HSE06's gap passes into these energies.", "At a charge of −1 the extra electrons spread widely from each of the search's usual starting structures that settled in PBEsol, whose conduction band lies too low. So three distorted starting structures were relaxed again at a k-point where that band lies 0.63 eV higher. The lowest structure that kept those electrons localised was relaxed in r²SCAN at the usual k-point, and kept them there too.", "At a charge of 0 the electron is loosely trapped. In our tests such ones came out up to 1.1 eV deeper than in HSE06, so that charge's energy and levels aren't settled.", "These numbers aren't settled, and are only for information. With the Fermi level at the valence-band top, the formation energy came out at 1.78 eV at a charge of 0. A localised carrier's energy is from an orbital of the distorted cell without it, and moves with its band edge from r²SCAN to HSE06. Counted from the valence-band top, the runs put the level (+1/0) at 3.43 eV.", "Cl₂ and O₂ are taken as no richer than at 1000 K and 1 bar, and all else is at 0 K. With the Fermi level less than 1.65 eV above the valence-band top its energy is below zero, so it would form until it had pushed the Fermi level back. The supercell's shape and volume were held, and the strain around this Cl reaches its images, so the formation energies may be too high or too low.", "Only the nearest neighbours are listed, so longer bonds may be left out. HSE06 often makes so wide a gap too narrow, by a few tenths of an eV or, in the widest, by over 2 eV, so levels may lie further from one edge or both than is given, and one just inside the true gap may be missed. The edges' error also passes into the formation energies of charged states, and of those with a shallow or localised carrier."]}, "run_times": {"this_property": ["Our DFT code, r²SCAN single point, 5 runs: from 6 s (13 atoms, 48 k-points) to 57 s (65 atoms, 1 k-point, charged cell) on 4 vCPUs, summing to 2.7 min.", "Our DFT code, HSE06 single point with band energies (13 atoms, 48 k-points, bands at 3 k-points): 82 s on 16 vCPUs (AMD EPYC).", "Our DFT code, r²SCAN single point with band energies, 2 runs (13 atoms, 100 k-points): 12 s (bands at 15 k-points) and 16 s (bands at 4 k-points) on 4 vCPUs.", "Our DFT code, r²SCAN DFPT Γ-point phonons, permittivity and Born charges with their ground state (13 atoms, 48 k-points, further k-points of its own for the field's response): 29 s on 16 vCPUs (AMD EPYC).", "pydefect, finite-size charge corrections, 16 runs: 2 to 4 s each on 4 vCPUs (AMD EPYC), summing to 40 s.", "Its runs, timed or not, include those on the perfect crystal, and any on an element, but not those behind its hull of competing phases."]}}